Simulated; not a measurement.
{"formula": "Ba3ScNp2O9", "space_group": "Cm", "property": "altermagnetism and spin splitting", "method": {"name": "r²SCAN+U (U = 1 eV on Np)", "program": "dft", "known_error": "Its classing of a given order agreed with a second analysis for all 137 antiferromagnets in our tests, so it is as sure as the calculated order and structure."}, "notes": ["The values leave out spin–orbit coupling.", "The remaining notes are on the crystal's structure and ground state.", "The moments on neptunium are the spins alone, without the orbital moment, which opposes the spin and is usually as large or larger. The real moments on neptunium, and their order, may be quite different, or they may vanish.", "With spin–orbit coupling a gap in r²SCAN+U is usually too narrow, so it needn't be nearer the real one than the gap without.", "r²SCAN+U can choose the wrong magnetic order, or give one to a crystal that really has none.", "With a U, an order of the f orbitals can distort a crystal far more than it really does."], "values": {"is_altermagnet": false, "largest_spin_moment_within_a_sphere_μB": 2.53}, "structure": {"cell": {"a": 10.553, "b": 6.076, "c": 7.491, "beta": 90.41}, "sites": [["Ba", "2a", 0, 0, 0], ["Ba", "2a", 0.3306, 0, 0.3097], ["Ba", "2a", 0.6643, 0, 0.655], ["Sc", "2a", 0.6637, 0, 0.1571], ["Np", "2a", 0.0009, 0, 0.4801], ["Np", "2a", 0.3328, 0, 0.8293], ["O", "2a", 0.1872, 0, 0.6349], ["O", "2a", 0.4855, 0, 0.006], ["O", "2a", 0.8268, 0, 0.3141], ["O", "4b", 0.0829, 0.2549, 0.3129], ["O", "4b", 0.2354, 0.2514, 0.9783], ["O", "4b", 0.432, 0.2459, 0.6744]], "relaxed_in": "r²SCAN+U (U = 1 eV on Np)", "starting_structure": "a calculated one from the Alexandria database"}, "ground_state": {"method": "r²SCAN+U", "program": "dft", "energy_above_hull_meV_per_atom": 23, "magnetic_order": "antiferromagnetic"}, "notes_on_the_results": {"notes": ["In the calculated order, spins are parallel out to 4.36 Å, and opposed in all of the Np1–Np2 pairs at 4.39 Å and in none at 6.00 Å. An element's sites are numbered as they come in the structure. The real crystal's pattern can be another.", "It isn't an altermagnet, since a translation takes one spin's atoms to the other's, which makes the two spins' bands the same at every k-point. None of the orders that were searched is one.", "The remaining notes are on the crystal's structure and ground state.", "The crystal's relaxation began in space group P-3m1 with 15 atoms in the primitive cell, and didn't keep that symmetry."]}}